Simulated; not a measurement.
{"formula": "Sr2Ni4GeSi", "space_group": "P-3m1", "property": "orbital make-up of the electronic states", "method": {"name": "r²SCAN, with Löwdin's projections of the states", "program": "our DFT code", "known_error": "In our tests on 61 crystals, our DFT code and VASP agreed within 0.05 eV on a centre and 1 point on a share nine times in ten, but another choice of orbitals often changes a share by 10 to 60% of itself, and typically moves a centre by 0.1 eV, or by 0.3 for an early metal's d and 0.7 for a metal's p."}, "notes": ["Our DFT code projects the states on free atoms' orbitals, made orthogonal by Löwdin's method, and our own script averages over energy, so counts and shares are approximate.", "A shell's centre is the mean energy of the middle 80% of its filled states, over all its element's atoms, and its marks are the means around their 10% and 90% points. Its count includes its share of the bonds, so a formally empty shell has one too.", "Energies are from the Fermi level, and states are counted down to −12 eV, or −17 for Ge 4s, Ge 4p and Si 3p. A shell may have gaps between its marks, so its centre is a mean and needn't be a level. Weight in a distant band can pull a mark far out, and the centre too.", "Densities of states are of both spins, and are converged to about 5%, except beside narrow peaks and in dips. Those at the Fermi level are averaged over about 0.1 eV, so beside a steep edge they take in its tail.", "The rest of the states lies in shells that aren't named, such as most elements' outer s, or in no orbital, as between the atoms. Most metals' empty p shells aren't projected on, so their neighbours' counts and shares take in part of that weight.", "The empty d shell of Sr is projected on for the shares, and not for the counts.", "The d shell of Sr is wide enough to take in part of the neighbours' states, so its weight at the Fermi level can be too high."], "structure": {"cell": {"a": 4.052, "c": 10.496}, "sites": [["Sr", "2d", "1/3", "2/3", 0.2515], ["Ni", "2d", "1/3", "2/3", 0.532], ["Ni", "2d", "1/3", "2/3", 0.9667], ["Ge", "1a", 0, 0, 0], ["Si", "1b", 0, 0, 0.5]], "relaxed_in": "r²SCAN", "starting_structure": "a calculated one from the Open Quantum Materials Database"}, "values": {"filled_shells": {"Ni 3d": {"electrons_per_atom": 9.0, "centre_eV": -1.91, "lower_mark_eV": -3.5, "upper_mark_eV": -0.8}, "Ge 4s": {"electrons_per_atom": 1.5, "centre_eV": -9.5, "lower_mark_eV": -10.5, "upper_mark_eV": -5.5}, "Ge 4p": {"electrons_per_atom": 3.6, "centre_eV": -3.52, "lower_mark_eV": -5.5, "upper_mark_eV": -0.8}, "Si 3p": {"electrons_per_atom": 3.5, "centre_eV": -3.39, "lower_mark_eV": -5.4, "upper_mark_eV": -0.7}}, "states_at_the_fermi_level_per_eV_per_atom": 0.54, "mean_states_per_eV_per_atom_in_ranges_from_the_fermi_level": {"−1.5 to 0 eV": 1.29, "−0.3 to 0 eV": 0.61, "0 to 0.3 eV": 0.54, "0 to 1.5 eV": 0.53}, "shares_at_the_fermi_level_percent": {"Ni 3d": 52, "Sr 4d": 14, "Ge 4p": 9, "Si 3p": 9, "Ge 4s": 1, "the rest": 15}, "states_at_the_fermi_level_per_eV_per_atom_of_its_element": {"Sr 4d": 0.31, "Ni 3d": 0.56, "Ge 4s": 0.023, "Ge 4p": 0.4, "Si 3p": 0.4}}, "ground_state": {"method": "r²SCAN", "program": "our DFT code", "energy_above_hull_meV_per_atom": 11, "magnetic_order": "none"}, "notes_on_the_results": {"notes": ["Within 1.5 eV of the Fermi level the density of states, per eV and atom and averaged over about 0.1 eV, is highest (2.88) at −1.05 eV. It stays above half of that from −1.43 to −0.83 eV. Within 1.5 eV of the Fermi level it is lowest (0.45) at +0.60 eV."]}, "run_times": {"this_property": ["Our DFT code, r²SCAN single point with density of states, 2 runs (8 atoms, 400 k-points, 2,527-point k-mesh for the density of states): 12 to 14 s each on 16 vCPUs (AMD EPYC).", "Of these, the runs added for the analysis of the shells (methods run: r²SCAN) used 3.7 vCPU-minutes.", "Of these, the runs added for the analysis of the Fermi level (methods run: r²SCAN) used 3.2 vCPU-minutes.", "A calculation may also rest on runs that weren't added for it."]}}